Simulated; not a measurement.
{"formula": "Cu2ZnSiTe4", "space_group": "I-42m", "property": "point defect", "of": {"defect": "Zn on Si's site"}, "method": {"name": "HSE06 supercell at one k-point, with the atoms relaxed from where r²SCAN+rVV10 left them after a search in PBEsol, and corrected for its size, with r²SCAN+rVV10's changes of energy in a larger supercell of 128 atoms", "program": "VASP 6.6.1, with our DFT code for the band gap and the permittivities, and pydefect 0.10.1 for the correction", "known_error": "This sort of defect wasn't checked systematically, but donors' levels deeper than 0.1 eV were 0.3 eV from measured ones on average, and anion vacancies' 0.5 eV; those tests had no larger supercell and no relaxation in the hybrid."}, "notes": ["Charges from 0 to −2 were calculated, in a supercell of 48 atoms whose images lie 11.1 Å apart. There, at one mean-value k-point, away from Γ, VASP relaxed eight defect structures with PBEsol, and then, with r²SCAN+rVV10, the best at each charge that the defect held. A relaxation stops, often at its first step in the second functional, once it is predicted to gain under 4 meV more in the first or 8 meV in the second, and that gain is counted. One that runs out of steps may have up to 50 meV left. The size correction (after Kumagai and Oba) uses a static permittivity of 12.6 to 12.7 by axis.", "Only the nearest neighbours are listed, so longer bonds may be left out.", "The remaining notes are on the crystal's structure and ground state.", "r²SCAN+rVV10 puts Cu's and Ag's filled d levels too high, so such a compound's gap is typically 0.6 to 1.1 eV too narrow, and can close.", "With spin–orbit coupling a gap in r²SCAN+rVV10 is usually too narrow, so it needn't be nearer the real one than the gap without."], "caution": "Some of these results are doubtful; see the notes after them.", "structure": {"cell": {"a": 5.947, "c": 11.842}, "sites": [["Cu", "4d", 0, 0.5, 0.25], ["Zn", "2a", 0, 0, 0], ["Si", "2b", 0, 0, 0.5], ["Te", "8i", 0.2422, 0.2422, 0.3703]], "relaxed_in": "r²SCAN+rVV10", "starting_structure": "a calculated one from the Materials Project"}, "values": {"host_band_gap_eV": 1.14, "stable_charges": [0, -1, -2], "further_charges_may_be_stable": true, "transition_levels": [{"charges": "0/-1", "above_valence_band_eV": null, "below_conduction_band_eV": null}, {"charges": "-1/-2", "above_valence_band_eV": null, "below_conduction_band_eV": null}]}, "ground_state": {"method": "r²SCAN+rVV10", "program": "our DFT code", "energy_above_hull_meV_per_atom": 11, "magnetic_order": "none"}, "notes_on_the_results": {"notes": ["VASP then relaxed the perfect cell and three of the defect's structures in HSE06, on the same lattice but without dispersion forces. The perfect cell's atoms moved by up to 0.03 Å, which gained 0.10 eV, and the defect's structures were given the same moves beforehand. The valence-band top is the perfect cell's highest level, moved by r²SCAN's step from its k-point to the true top. The gap of 1.14 eV is HSE06's by our DFT code on r²SCAN's structure, plus the 0.11 eV by which relaxing widened it at the cell's k-point. These values leave out spin–orbit coupling, which narrows the ground state's gap by 0.17 eV.", "A carrier is widely spread in the hybrid. In so small a cell its exchange with itself and the size correction then make its level too deep, so that isn't settled. In our tests such acceptors came out 0.15 to 0.35 eV deeper than measured.", "With r²SCAN+rVV10, VASP also relaxed the states that are stable or nearly so in a larger supercell, of 128 atoms whose images lie 16.8 Å apart, and corrected them likewise. That changed their energies by +0.02 eV at 0, +0.06 eV at −1 and +0.03 eV at −2. HSE06 wasn't run in that cell, and its energies at those charges are given the same changes.", "As the Fermi level rises through the gap, the defect's charge goes from 0 to −1, then −2. (0/−1) isn't settled, and came out 0.29 eV above the valence-band top and 0.85 eV below the conduction-band bottom. (−1/−2) isn't settled, and came out 0.49 eV above the valence-band top and 0.65 eV below the conduction-band bottom. No positive state was found to be stable in the gap.", "Counting from the valence-band top, the study from r²SCAN+rVV10's energies, in HSE06's gap of 1.03 eV on r²SCAN's structure, has (0/−1) at 0.14 eV; (−1/−2) at 0.33 eV.", "At a charge of −2, it has 4 Te at 2.61 Å, where Si had 4 Te at 2.53 Å. At a charge of −1, with one unpaired electron, it has 4 Te at 2.62 Å, where Si had 4 Te at 2.53 Å. At a charge of 0, it has 4 Te at 2.60 to 2.63 Å, where Si had 4 Te at 2.53 Å.", "The defect's own relaxation in HSE06 gained 0.02 eV at 0, 0.03 eV at −1 and 0.02 eV at −2. At a charge of 0 and −1 a carrier has a wide orbital, which in so small a cell gains up to 0.10 eV too much by exchange with itself, so it may be bound that much less.", "The following capture's numbers are only for information, and aren't settled, since its level isn't. At a charge of −1 the defect can capture an electron from the conduction-band bottom, which frees 0.65 eV. The atoms then move, by 0.8 amu^½ Å in mass-weighted distance, and give 0.05 eV to phonons, so the emission peaks at 0.60 eV. Of that relaxation, 0.04 eV is the correction for the cell's size, mostly for the ions' polarisation beyond it. The motion and its forces are only those within the cell. They relax too little within the cell for the phonons' energy to be told from noise, but by a classical estimate the band is 0.12 eV wide at half its height at 300 K. As it came, that energy is 22 meV, for a Huang–Rhys factor of 2.4, which is only for information. The two states' parabolas cross 1.7 eV up, which is the classical barrier to capture without light. Any error in HSE06's gap passes into these energies.", "No run was made at a positive charge, since the search stops where PBEsol shows no level of the defect's own for more holes, so such a state isn't ruled out."]}, "run_times": {"this_property": ["Our DFT code, r²SCAN single point, 2 runs (8 atoms): 11 s (200 k-points) and 14 s (75 k-points) on 4 vCPUs (Intel Xeon).", "Our DFT code, r²SCAN single point with band energies, 3 runs (8 atoms): from 9 s (5×5×5 k-mesh, bands at 4 k-points) to 24 s (147 k-points, bands at 70 k-points) on 4 vCPUs (Intel Xeon 6975P-C), summing to 44 s.", "Our DFT code, HSE06 single point with band energies (8 atoms, 75 k-points, bands at 3 k-points): 61 s on 16 vCPUs (AMD EPYC).", "Our DFT code, r²SCAN DFPT Γ-point phonons, permittivity and Born charges with their ground state (8 atoms, 200 k-points, further k-points of its own for the field's response): 5.5 min on 4 vCPUs (Intel Xeon Platinum 8488C).", "pydefect, finite-size charge corrections, 11 runs: 2 to 3 s each on 4 vCPUs, summing to 27 s.", "Its runs, timed or not, include those on the perfect crystal, and the semilocal search for the defect's structures."]}}